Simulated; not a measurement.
{"formula": "Tl6AtBr5", "space_group": "C2/m", "property": "spin–orbit splittings at the band edges", "method": {"name": "r²SCAN with spin–orbit coupling", "program": "dft", "known_error": "In our tests on 11 semiconductors with no atom heavier than tellurium, r²SCAN's split-off energies were typically 5% under the measured ones (in Carrier and Wei, arXiv:cond-mat/0403409), while its gaps are usually too narrow, and its spin splittings have had only one test against measurement (Sakano et al., arXiv:1205.3005)."}, "notes": ["The bands, and so the gap, were made self-consistent with spin–orbit coupling, with no atom moved.", "The crystal has an inversion, which with time reversal keeps every level twofold, so no band's spins are split.", "Coordinates of k are in the reciprocal axes of the conventional cell.", "The remaining notes are on the crystal's structure and ground state.", "Nearly all the compounds of At from which the hull is built are copies of like elements' compounds, so a missing competing phase is likelier than usual.", "Spin–orbit coupling, left out unless a result names it, is strong in At. In our r²SCAN tests it raised four astatides' formation energies by 0.2 eV per At atom, lowered KAtF₄'s by as much, and narrowed the astatides' gaps by up to 0.9 eV.", "Without spin–orbit coupling, the gap in r²SCAN+rVV10 of a halide of Tl or Pb is typically about 10% too narrow.", "With spin–orbit coupling a gap in r²SCAN+rVV10 is usually too narrow, so it needn't be nearer the real one than the gap without."], "structure": {"cell": {"a": 8.089, "b": 14.335, "c": 8.188, "beta": 110.3}, "sites": [["Tl", "4i", 0.2696, 0, 0.7511], ["Tl", "8j", 0.2367, 0.3258, 0.7376], ["At", "2a", 0, 0, 0], ["Br", "2d", 0, 0.5, 0.5], ["Br", "4g", 0, 0.3257, 0], ["Br", "4h", 0, 0.1539, 0.5]], "relaxed_in": "r²SCAN+rVV10", "starting_structure": "a guess, made by putting other elements into another crystal's structure, with its cell estimated from like compounds, by learned potentials and a fit to DFT's volumes"}, "values": {"r²SCAN_gap_without_the_coupling_eV": 2.21, "r²SCAN_gap_with_the_coupling_eV": 1.78, "valence_top_at": "zone-boundary point k = (0, 1, 0)", "conduction_bottom_at": "zone-boundary point k = (0, 1, 0)", "valence_spin_splitting_meV": 0, "valence_spin_splitting_coefficient_α_eV_Å": 0, "conduction_spin_splitting_meV": 0, "conduction_spin_splitting_coefficient_α_eV_Å": 0}, "ground_state": {"method": "r²SCAN+rVV10", "program": "dft", "energy_above_hull_meV_per_atom": 36, "magnetic_order": "none"}, "notes_on_the_results": {"notes": ["Without the coupling, neither edge is a threefold level that lies clear of the other bands, so no split-off energy is given."]}, "run_times": {"this_property": ["r²SCAN single point, 2 runs (12 atoms): 14 s (3×3×3 k-mesh) and 43 s (100 k-points) on 4 vCPUs (Intel Xeon).", "r²SCAN single point with band energies, 2 runs (12 atoms, 3×3×3 k-mesh): 7 s (bands at 46 k-points) and 9 s (bands at 75 k-points) on 16 vCPUs (AMD EPYC).", "r²SCAN+SOC single point with band energies (12 atoms, 3×3×3 k-mesh, with a search for the band edges over many further k-points): 11 min on 16 vCPUs (Intel Xeon).", "Together these used 3.1 vCPU-hours."]}}